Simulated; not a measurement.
{"formula": "Y3ZrIr8", "space_group": "R3m", "property": "optical response and colour of a metal", "method": {"name": "r²SCAN", "program": "dft", "known_error": "In our tests on 21 metals, its reflectance near 633 nm missed the measured one by 4 percentage points in the median, but by 19 to 28 in copper, TiN and AuAl₂, and in an earlier test by 38 in VN."}, "notes": ["The spectrum is that of independent particles, without local fields or spin–orbit coupling. The free electrons' damping isn't calculated, but taken as 0.1 eV. The transitions between bands are smeared by 0.1 eV, and their lifetimes, which would smooth peaks and dips, are left out.", "A reflectance is a flat surface's at normal incidence, and the colour is that of its mirror reflection in daylight. They and ε are means over polarisations. The film is free-standing and has that mean ε, and the sunlight is AM1.5G. The sphere is far smaller than the wavelength, and a value for a range is a mean over photon energy. The dip is the lowest clear local minimum from 390 to 750 nm, and its place is only rough.", "The lowest plasmon is taken as the first energy at which ε₁ rises through zero with an ε₂ under 2, or under 5 if that zero is sharp. The strongest peak of energy loss can lie far higher. Over 8 eV ε₁ often grazes zero, so the plasmon can be many eV wide, and another zero could have counted. Its energy hasn't been tested against measurement."], "values": {"unscreened_plasma_energy_of_free_electrons_eV": 2.98, "least_unscreened_plasma_energy_over_polarisations_eV": 2.93, "polarisation_of_plasmon_and_onset": "none, as they are those of the mean ε", "lowest_plasmon_eV": 15.24, "interband_onset_eV": null, "reflectance_percent": {"450 nm": 70, "550 nm": 64, "633 nm": 69, "650 nm": 68}, "permittivity_at_633_nm": {"ε1": -8.1, "ε2": 46}, "dip_in_reflectance": {"wavelength_nm": 550, "reflectance_percent": 64}, "interband_ε2": {"0.5 eV": 85, "0.75 eV": 75, "1 eV": 62, "1.25 eV": 45, "1.5 eV": 36, "2 eV": 41, "3 eV": 14, "5 eV": 7.6}, "plasmonic_quality_−ε1/ε2_at_633_nm": 0.18, "colour_CIELAB": {"L*": 85, "a*": 2, "b*": -3, "C*": 3}, "sunlight_absorbed_by_an_opaque_piece_percent": 34, "daylight_through_a_10_nm_film_percent": 11, "width_of_hyperbolic_range_eV": 0.0, "absorption_of_a_small_sphere_in_water_um2_per_um3": {"400 to 700 nm": 9.4, "700 to 1350 nm": 3.2}, "mean_interband_ε2_from_800_to_2500_nm": 60}, "structure": {"cell": {"a": 5.302, "c": 25.985}, "sites": [["Y", "3a", 0, 0, 0], ["Y", "3a", 0, 0, 0.1254], ["Y", "3a", 0, 0, 0.5006], ["Zr", "3a", 0, 0, 0.625], ["Ir", "3a", 0, 0, 0.3128], ["Ir", "3a", 0, 0, 0.8127], ["Ir", "9b", 0.1657, 0.8343, 0.8974], ["Ir", "9b", 0.1675, 0.8325, 0.3948]], "relaxed_in": "r²SCAN", "starting_structure": "a calculated one from the Alexandria database"}, "ground_state": {"method": "r²SCAN", "program": "dft", "energy_above_hull_meV_per_atom": 38, "magnetic_order": "none"}, "notes_on_the_results": {"notes": ["The free electrons' plasma energy is 2.98 eV (3.0 across c and 2.9 along c). The mean ε₁ first rises through zero at 0.31 eV, but with an ε₂ of 124 that is too damped to count as a plasmon. The lowest zero that is sharp, or has little loss, is the plasmon at 15.24 eV.", "Up to 8 eV, the mean ε₂ of the transitions between bands has a local peak of 50 at 1.9 eV. It is already over 1 at 0.3 eV, the lowest energy that is looked at, so no onset is given. A clear window, in which it stays under 1 just above the plasmon, is looked for only where the plasmon lies under 5 eV.", "The absorption of a small sphere of it in water has no strong, clear peak between 0.5 and 5 eV, but rises to 68 μm² per μm³ by 5 eV. The sphere's plasmon needs ε₁ near −3.5 and a small ε₂.", "From 1.20 eV to 1.28 eV, ε₁ is negative for one polarisation and positive for another. But to count as hyperbolic it has to be larger in size than ε₂ in both, and no such range is 0.05 eV wide. Within that stretch it comes nearest at 1.23 eV, where ε is −0.76 + 47i across c and 0.83 + 46i along c."]}, "run_times": {"this_property": ["r²SCAN single point with independent-particle optics (12 atoms, 256 k-points, 215 bands, k·p interpolation between the k-points): 3.7 min on 4 vCPUs (Intel Xeon)."]}}